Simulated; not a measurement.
{"formula": "MgZnO2", "space_group": "P3m1", "property": "pair of antisites", "of": {"defect": "Mg and Zn on each other's sites", "charge": 0}, "method": {"name": "r²SCAN supercell, relaxed in a fixed cell", "program": "dft", "known_error": "It wasn't checked against measurement; in seven tests a larger cell changed it by up to 0.34 eV, and may change it by more where the two atoms aren't neighbours or leave their sites."}, "notes": ["Two nearby atoms of unlike elements, from among Mg and Zn, were exchanged in a supercell of 64 atoms that repeats every 10.0 Å, and all atoms were relaxed in the fixed cell.", "Only the neutral defect was calculated, though in a crystal with a gap a charged one may cost less.", "The remaining notes are on the crystal's structure and ground state.", "The gap of an oxide of Zn, Cd, In or tetravalent Sn in r²SCAN is often half the real one."], "caution": "Some of these results are doubtful; see the notes after them.", "structure": {"cell": {"a": 3.261, "c": 5.128}, "sites": [["Mg", "1a", 0, 0, 0], ["Zn", "1b", "1/3", "2/3", 0.4939], ["O", "1a", 0, 0, 0.6131], ["O", "1b", "1/3", "2/3", 0.1078]], "relaxed_in": "r²SCAN", "starting_structure": "a calculated one from the Materials Project"}, "values": {"energy_to_exchange_two_nearby_atoms_eV": -0.01}, "ground_state": {"method": "r²SCAN", "program": "dft", "energy_above_hull_meV_per_atom": 53, "magnetic_order": "none"}, "notes_on_the_results": {"notes": ["The cheapest pair is Mg–Zn (3.16 Å), whose exchange takes −0.01 eV. Since that is below zero, the crystal is lower with some atoms exchanged than in this order.", "The mean distance to the atoms that were nearest to each site goes from 1.97 to 1.98 Å with Zn on Mg's site (4 O) and from 1.98 to 1.97 Å with Mg on Zn's site (4 O).", "The crystal's gap in r²SCAN is 2.31 eV, and the swap leaves no level deep in it, and no free electrons or holes.", "A learned potential (PET-OMat) gave DFT its first guesses, and found no other low minimum by pushing the atoms around this pair, leaving aside any in which it goes back. Also relaxed: Mg–Zn (3.21 Å), 0.01 eV higher."]}, "run_times": {"this_property": ["The learned potential PET-OMat, relaxations of a supercell with an antisite pair (64 atoms, 2 defect positions): 33 s on 16 vCPUs (AMD EPYC).", "r²SCAN relaxation in a fixed cell, 3 runs (64 atoms, 2×2×2 k-mesh, 4 steps): 16 to 24 s each on 16 vCPUs (AMD EPYC), summing to 58 s.", "r²SCAN single point, 6 runs (64 atoms): from 22 s (2×2×2 k-mesh, spin-polarised) to 33 s (3×3×3 k-mesh) on 16 vCPUs (AMD EPYC), summing to 2.6 min.", "r²SCAN single point, 2 runs (4 atoms): 4 s (128 k-points) and 8 s (432 k-points) on 4 vCPUs (AMD EPYC).", "Together these used 67 vCPU-minutes.", "Its runs, timed or not, include those on the perfect crystal."]}}